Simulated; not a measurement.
{"formula": "Pd5Cu2Au5", "space_group": "C2/m", "property": "electric field gradients and quadrupole couplings", "method": {"name": "r²SCAN", "program": "our DFT code", "known_error": "These runs use's own PAW data, which differ from the ground state's."}, "notes": ["The gradients are for atoms at rest. Vzz is the tensor's principal value of largest size. A coupling is the size of eQVzz/h, for the isotope's tabulated quadrupole moment Q (Stone, IAEA, INDC(NDS)-0833, 2021). A site's number counts its element's sites in the structure's order.", "Spin–orbit coupling is left out, which can move the gradients at and beside Au. In our tests it moved some heavy elements' by next to nothing, and Bi's in Bi₂Se₃ by over half."], "caution": "Some of these results are doubtful; see the notes after them.", "structure": {"cell": {"a": 11.872, "b": 3.936, "c": 8.882, "beta": 116.54}, "sites": [["Pd", "2a", 0, 0, 0], ["Pd", "4i", 0.165, 0, 0.501], ["Pd", "4i", 0.2541, 0, 0.2516], ["Cu", "4i", 0.0831, 0, 0.7469], ["Au", "2d", 0, 0.5, 0.5], ["Au", "4i", 0.3334, 0, 0.0014], ["Au", "4i", 0.4169, 0, 0.7474]], "relaxed_in": "r²SCAN", "starting_structure": "a calculated one from the Alexandria database"}, "values": {"sites": {"Pd1": {"Vzz_1e21_V_per_m2": 1.31, "asymmetry": 0.93, "isotope": "105Pd", "quadrupole_coupling_size_MHz": 20.9, "highest_NQR_line_MHz": 5.59}, "Pd2": {"Vzz_1e21_V_per_m2": 1.48, "asymmetry": 0.27, "isotope": "105Pd", "quadrupole_coupling_size_MHz": 23.7, "highest_NQR_line_MHz": 7.0}, "Pd3": {"Vzz_1e21_V_per_m2": -1.49, "asymmetry": 0.07, "isotope": "105Pd", "quadrupole_coupling_size_MHz": 23.8, "highest_NQR_line_MHz": 7.12}, "Cu": {"Vzz_1e21_V_per_m2": -0.5, "asymmetry": 0.08, "isotope": "63Cu", "quadrupole_coupling_size_MHz": 2.66, "highest_NQR_line_MHz": 1.33}, "Au1": {"Vzz_1e21_V_per_m2": -6.33, "asymmetry": 0.01, "Vzz_axis": "along a", "isotope": "197Au", "quadrupole_coupling_size_MHz": 83.7, "highest_NQR_line_MHz": 41.9}, "Au2": {"Vzz_1e21_V_per_m2": 3.58, "asymmetry": 0.92, "Vzz_axis": "at 58° to its shortest bond (to Pd)", "isotope": "197Au", "quadrupole_coupling_size_MHz": 47.3, "highest_NQR_line_MHz": 26.8}, "Au3": {"Vzz_1e21_V_per_m2": -3.98, "asymmetry": 0.55, "Vzz_axis": "at 40° to its shortest bond (to Au)", "isotope": "197Au", "quadrupole_coupling_size_MHz": 52.7, "highest_NQR_line_MHz": 27.6}}}, "ground_state": {"method": "r²SCAN", "program": "our DFT code", "energy_above_hull_meV_per_atom": 25, "magnetic_order": "none"}, "notes_on_the_results": {"notes": ["At Au2, a coarser mesh of k-points changes the gradient by 10%.", "At Au3, a coarser mesh of k-points changes the gradient by 8%.", "By Löwdin's projections in our DFT code, Au1's d orbitals hold 9.74 electrons, and dxy + dx²−y² − (dxz + dyz)/2 − dz² is +0.01, with z along the axis of Vzz; Au2's d orbitals hold 9.74 electrons, and dxy + dx²−y² − (dxz + dyz)/2 − dz² is 0.00, with z along the axis of Vzz; Au3's d orbitals hold 9.74 electrons, and dxy + dx²−y² − (dxz + dyz)/2 − dz² is +0.01, with z along the axis of Vzz. These counts move charge from anions to cations, so they compare only between sites with like neighbours, and to about 0.03 electron. A positive imbalance makes Vzz more positive, but uneven p orbitals, which aren't counted, often outweigh it.", "The gradient at Pd1, Pd2 and Pd3 is what is left of large parts that cancel. In our repeats of gradients over 0.3 × 10²¹ V/m² that passed our other checks, our DFT code's and VASP's sizes differed by over a quarter at 3 of 36 sites of Pd.", "The gradient at Au1, Au2 and Au3 is less sure than the known error says. Those of linear gold(I) were 11 to 38% too small, and those of square-planar gold(III) up to 1.9 mm/s off, most of all where the measured one is near zero.", "At Pd1, Pd2, Pd3 and Cu, a coarser mesh of k-points may change the gradient by up to a quarter, or by 0.04 × 10²¹ V/m² where it is small.", "Where the asymmetry is near 1, Vzz's sign and axis say little.", "The remaining notes are on the crystal's structure and ground state.", "Another structure of this formula, one from Alexandria in space group C2/m too but with its atoms arranged differently, lies 8 meV per atom below the crystal."]}, "run_times": {"this_property": ["Our DFT code, r²SCAN single point with electric field gradients (12 atoms, 1,152 k-points): 69 s on 16 vCPUs (Intel Xeon).", "Our DFT code, r²SCAN single point with electric field gradients on a coarser k-mesh as a check (12 atoms, 525 k-points): 1.8 min on 4 vCPUs (Intel Xeon).", "Our DFT code, r²SCAN single point (12 atoms, 525 k-points): 23 s on 16 vCPUs (AMD EPYC).", "Together these used 32 vCPU-minutes."]}}